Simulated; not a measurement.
{"formula": "BaPdZnSi2", "space_group": "I-4m2", "property": "orbital make-up of the electronic states", "method": {"name": "r²SCAN, with Löwdin's projections of the states", "program": "our DFT code", "known_error": "In our tests on 61 crystals, our DFT code and VASP agreed within 0.05 eV on a centre and 1 point on a share nine times in ten, but another choice of orbitals often changes a share by 10 to 60% of itself, and typically moves a centre by 0.1 eV, or by 0.3 for an early metal's d and 0.7 for a metal's p."}, "notes": ["Our DFT code projects the states on free atoms' orbitals, made orthogonal by Löwdin's method, and our own script averages over energy, so counts and shares are approximate.", "A shell's centre is the mean energy of the middle 80% of its filled states, over all its element's atoms, and its marks are the means around their 10% and 90% points. Its count includes its share of the bonds, so a formally empty shell has one too.", "In our tests against measurement (in arXiv:1505.05245 and arXiv:2007.11150), r²SCAN put the d states of Zn and Cd 1.6 to 3.2 eV too high.", "Energies are from the Fermi level, and states are counted down to −12 eV, or −17 for Ba 5p, Zn 3d and Si 3p. A shell may have gaps between its marks, so its centre is a mean and needn't be a level. Weight in a distant band can pull a mark far out, and the centre too.", "Densities of states are of both spins, and are converged to about 5%, except beside narrow peaks and in dips. Those at the Fermi level are averaged over about 0.1 eV, so beside a steep edge they take in its tail.", "The rest of the states lies in shells that aren't named, such as most elements' outer s, or in no orbital, as between the atoms. Most metals' empty p shells aren't projected on, so their neighbours' counts and shares take in part of that weight.", "The empty d shell of Ba is projected on for the shares, and not for the counts.", "The d shell of Ba is wide enough to take in part of the neighbours' states, so its weight at the Fermi level can be too high.", "These states are calculated without spin–orbit coupling, which would split Ba 5p."], "structure": {"cell": {"a": 4.4, "c": 10.336}, "sites": [["Ba", "2a", 0, 0, 0], ["Pd", "2c", 0, 0.5, 0.25], ["Zn", "2d", 0, 0.5, 0.75], ["Si", "4e", 0, 0, 0.3773]], "relaxed_in": "r²SCAN", "starting_structure": "a guess, made by putting other elements into a known structure and scaling its cell"}, "values": {"filled_shells": {"Ba 5p": {"electrons_per_atom": 6.0, "centre_eV": -12.97, "lower_mark_eV": -13.3, "upper_mark_eV": -10.9}, "Pd 4d": {"electrons_per_atom": 9.4, "centre_eV": -3.22, "lower_mark_eV": -4.5, "upper_mark_eV": -1.5}, "Zn 3d": {"electrons_per_atom": 10.0, "centre_eV": -7.48, "lower_mark_eV": -7.9, "upper_mark_eV": -7.1}, "Si 3p": {"electrons_per_atom": 3.4, "centre_eV": -2.72, "lower_mark_eV": -6.8, "upper_mark_eV": -0.5}}, "states_at_the_fermi_level_per_eV_per_atom": 0.38, "mean_states_per_eV_per_atom_in_ranges_from_the_fermi_level": {"−1.5 to 0 eV": 0.53, "−0.3 to 0 eV": 0.39, "0 to 0.3 eV": 0.39, "0 to 1.5 eV": 0.26}, "shares_at_the_fermi_level_percent": {"Si 3p": 47, "Ba 5d": 23, "Pd 4d": 14, "Zn 3d": 1, "the rest": 15}, "states_at_the_fermi_level_per_eV_per_atom_of_its_element": {"Ba 5d": 0.42, "Pd 4d": 0.27, "Zn 3d": 0.015, "Si 3p": 0.44}}, "ground_state": {"method": "r²SCAN", "program": "our DFT code", "energy_above_hull_meV_per_atom": 68, "magnetic_order": "none"}, "notes_on_the_results": {"notes": ["Within 1.5 eV of the Fermi level the density of states, per eV and atom and averaged over about 0.1 eV, is highest (0.75) at −0.55 eV. It stays above half of that from −2.03 to +0.33 eV, which reaches beyond those 1.5 eV. Within 1.5 eV of the Fermi level it is lowest (0.15) at +1.15 eV."]}, "run_times": {"this_property": ["Our DFT code, r²SCAN single point with density of states, 2 runs (5 atoms, 9×9×9 k-mesh, 16×16×16 k-mesh for the density of states): 43 to 45 s each on 4 vCPUs (AMD EPYC).", "Of these, the runs added for the analysis of the shells (methods run: r²SCAN) used 2.9 vCPU-minutes.", "Of these, the runs added for the analysis of the Fermi level (methods run: r²SCAN) used 3.0 vCPU-minutes.", "A calculation may also rest on runs that weren't added for it."]}}